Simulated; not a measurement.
{"formula": "Na5Li3Ti5O14", "space_group": "P1", "property": "refractive index and optical absorption", "method": {"name": "r²SCAN by independent particles, moved to HSE06's gap, without excitons, local fields, phonons or spin–orbit coupling", "program": "dft", "known_error": "In our tests on 54 crystals with direct gaps over 1.2 eV, it missed the refractive index measured below the gap by 3% on average, while Abbe numbers were about a quarter too high, and absorption near the edge was often only half the measured."}, "notes": ["The onsets share the error of HSE06's gap. In our tests on 35 oxides of early transition metals to which it gave over 4 eV, HSE06's gap was always wider than the measured one, mostly an edge of absorption, by 1.0 eV on average.", "Coordinates of k are in the reciprocal axes of the conventional cell.", "The remaining notes are on the crystal's structure and ground state.", "In a wide-gap oxide of Ti, V, Nb, Ta, Mo or W, the gap in r²SCAN is typically 0 to 15% below the measured edge of absorption, by our tests."], "caution": "The crystal's structure or ground state is in some doubt; see the notes after the results.", "values": {"refractive_index_at_long_wavelengths": 1.98, "electronic_permittivity": 3.92, "refractive_index_at_589_nm": 2.03, "refractive_index_at_589_nm_by_polarisation": {"at 42° from b": 1.93, "at 42° from c": 2.08, "nearly perpendicular to the bc plane": 2.09}, "birefringence_at_long_wavelengths": 0.144, "birefringence_at_589_nm": 0.161, "abbe_number": 27, "onset_of_direct_absorption_at_1_per_μm_eV": 4.99, "onset_above_band_gap_eV": 0.11, "onset_of_direct_absorption_at_10_per_μm_eV": 5.06, "direct_absorption_at_589_nm_per_μm": 0, "efficiency_of_an_ideal_solar_cell_0.5_μm_thick_by_direct_absorption_percent": 0.0}, "structure": {"cell": {"a": 5.177, "b": 6.967, "c": 8.153, "alpha": 90.22, "beta": 101.2, "gamma": 97.33}, "sites": [["Na", "1a", 0, 0, 0], ["Na", "1a", 0.1336, 0.3091, 0.3158], ["Na", "1a", 0.3977, 0.8459, 0.849], ["Na", "1a", 0.5607, 0.1368, 0.144], ["Na", "1a", 0.8429, 0.7109, 0.7136], ["Li", "1a", 0.0542, 0.1527, 0.6438], ["Li", "1a", 0.3434, 0.7119, 0.2153], ["Li", "1a", 0.6619, 0.4691, 0.4171], ["Ti", "1a", 0.1866, 0.4259, 0.9309], ["Ti", "1a", 0.498, 0.9894, 0.4971], ["Ti", "1a", 0.6134, 0.282, 0.7692], ["Ti", "1a", 0.7632, 0.5798, 0.0864], ["Ti", "1a", 0.9371, 0.8595, 0.3701], ["O", "1a", 0.0847, 0.6738, 0.9819], ["O", "1a", 0.1682, 0.8833, 0.5768], ["O", "1a", 0.2385, 0.9821, 0.2843], ["O", "1a", 0.32, 0.1796, 0.8792], ["O", "1a", 0.4319, 0.2691, 0.5539], ["O", "1a", 0.4558, 0.4499, 0.1598], ["O", "1a", 0.5269, 0.5366, 0.8549], ["O", "1a", 0.6121, 0.7512, 0.4552], ["O", "1a", 0.6929, 0.8286, 0.1226], ["O", "1a", 0.7036, 0.0262, 0.7308], ["O", "1a", 0.796, 0.1014, 0.4036], ["O", "1a", 0.8921, 0.3121, 0.0257], ["O", "1a", 0.9479, 0.4033, 0.7208], ["O", "1a", 0.9719, 0.5952, 0.3061]], "relaxed_in": "r²SCAN", "starting_structure": "a calculated one from the Materials Project"}, "ground_state": {"method": "r²SCAN", "program": "dft", "energy_above_hull_meV_per_atom": 17, "magnetic_order": "none"}, "notes_on_the_results": {"notes": ["Every transition is moved up by 1.22 eV, which makes the least direct gap 4.97 eV, as in HSE06. The band gap in HSE06 is 4.88 eV, and without phonons nothing is absorbed between the two.", "The transition across r²SCAN's least direct gap, at the zone-boundary point k = (0, 0.5, 0), is forbidden or nearly so: its Kane energy 2|p|²/m is under 0.01 eV. The first transition at that point whose mean Kane energy is 1 eV or more lies 0.81 eV higher. But absorption is strong just above that gap, so the transition across the least direct gap doesn't describe the edge.", "Some polarisation reaches 1 per μm at 4.98 eV, and at 5.11 eV all of them do, a spread of 0.12 eV. The first polarisation lies at 15° from a and the last at 36° from b, 83° apart.", "Up to 12 eV, the mean ε₂, smoothed by 0.1 eV, has peaks of 5.8 at 6.0 eV and 8.5 at 8.7 eV.", "The remaining notes are on the crystal's structure and ground state.", "Learned potentials relaxed some other structures of this formula and put them higher, and DFT didn't calculate them, so one may still be lower."]}, "run_times": {"this_property": ["HSE06 single point with band energies (27 atoms, 24 k-points, bands at 8 k-points): 81 s on 16 vCPUs (Intel Xeon).", "r²SCAN single point with independent-particle optics (27 atoms, 60 k-points, 30-point k-mesh for the optics, 192 bands, k·p interpolation between the k-points): 64 s on 16 vCPUs (Intel Xeon).", "r²SCAN single point with independent-particle optics (27 atoms, 60 k-points, 1 k-point for the optics, 68 empty bands): 27 s on 16 vCPUs (Intel Xeon).", "Together these used 46 vCPU-minutes."]}}